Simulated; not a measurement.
{"formula": "Rb3ScPu2Te6", "space_group": "C2/m", "property": "Bader charges", "method": {"name": "r²SCAN+rVV10, with Bader's analysis of the density", "program": "our DFT code", "known_error": "In our tests on over 100 crystals, our DFT code's and VASP's mean charges of an element differed by 0.01 e in the median, and by about 0.3 e at most, in perchlorates, where our DFT code's match a calculation with all the electrons."}, "notes": ["A Bader charge is not an oxidation state: in a salt it's usually smaller, and in an alloy it also counts how the atoms share the space.", "Our own script averages the atoms' charges, and gives any maximum of the density on a bond between two like atoms of a non-metal or metalloid to those atoms.", "The values leave out spin–orbit coupling.", "The remaining notes are on the crystal's structure and ground state.", "A partly filled 5f shell has several states in r²SCAN, and a calculation can end in one that is up to 0.1 eV per atom above the lowest, with another gap and another ranking of the magnetic orders.", "With moments on an open 5f shell, the gap in r²SCAN+rVV10 was typically one to two thirds of HSE06's in our tests, both without spin–orbit coupling, which may narrow them.", "r²SCAN+rVV10 can choose the wrong magnetic order, or give one to a crystal that really has none."], "caution": "The crystal's structure or ground state is in some doubt; see the notes after the results.", "values": {"mean_charges_e": {"Rb": 0.77, "Sc": 1.73, "Pu": 1.62, "Te": -1.22}, "mean_basin_volumes_Å3": {"Rb": 29.8, "Sc": 12.4, "Pu": 23.6, "Te": 49.1}}, "structure": {"cell": {"a": 7.776, "b": 13.634, "c": 8.772, "beta": 107.53}, "sites": [["Rb", "2a", 0, 0, 0], ["Rb", "4g", 0, 0.3279, 0], ["Sc", "2d", 0, 0.5, 0.5], ["Pu", "4h", 0, 0.1658, 0.5], ["Te", "4i", 0.2497, 0, 0.7012], ["Te", "8j", 0.2244, 0.3415, 0.6982]], "relaxed_in": "r²SCAN+rVV10", "starting_structure": "a calculated one from the Alexandria database"}, "ground_state": {"method": "r²SCAN+rVV10", "program": "our DFT code", "energy_above_hull_meV_per_atom": 6, "magnetic_order": "antiferromagnetic", "kind_of_order_is_decided_in_this_method": false}, "notes_on_the_results": {"notes": ["The remaining notes are on the crystal's structure and ground state.", "The ground state's moments on plutonium are the spins alone, without the orbital moments that spin–orbit coupling brings. The real moments on plutonium, and their order, may be quite different, or they may vanish.", "The magnetic order is undecided, since the lowest states are too close to rank with confidence.", "The gap depends on the order: in r²SCAN+rVV10 and on the same k-points, another state, with a net moment of 10.0 μB per formula unit, has a gap that is 0.31 eV narrower.", "The ground state's band edges weren't searched for again with spin–orbit coupling, so its gap with that may be too wide."]}, "run_times": {"this_property": ["Our DFT code, r²SCAN+rVV10 single point with Bader charges (24 atoms, 72 k-points, spin-polarised): 4.2 min on 16 vCPUs (Intel Xeon)."]}}